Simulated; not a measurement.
{"property": "formation energy and charge levels of a defect in a 2D semiconductor or insulator", "host": "monolayer WSSe (Janus 2H)", "formula": "WSSe", "defect": "an adatom of Cl on the S face", "symbol": "Cl_ad", "series": ["Adatoms on the S face, in monolayer WSSe, with what is put in changing", "Monolayers with Cl as an adatom, with the host changing"], "method": "Plane-wave PAW DFT in our DFT code, on a free-standing monolayer that repeats only in its plane, with no symmetry and no vibrations. r²SCAN+rVV10 made 76 rough relaxations in a cell of 48 sites at one k-point, from different sites, remade bonds, random moves and net spins, and from the lowest neutral shapes among 120 relaxations in the learned potential PET-MAD and in another. r²SCAN+rVV10 relaxed the lowest few at each charge in the main cell of 108 sites at Γ, and HSE06, which has no dispersion here, relaxed the lowest few of those, and each charge's shape at the next. r²SCAN+rVV10 also tried HSE06's lowest. rev-vdW-DF2 relaxed only r²SCAN+rVV10's lowest, or failing that HSE06's. Each of these three functionals has its own lattice, which is held. Forces were brought under 0.025 eV/Å. The charges from −2 to +2 were tried. The screened hybrid is a single point on HSE06's structure. It is r²SCAN with a share of exact exchange that follows the sheet's calculated screening, from 7% at short range to 100% at long range. Spin–orbit coupling is only in the values that name it, which are single points with any moment along the normal. Each listed charge's lowest state in the main cell was tested by our DFT code's search for lower electronic states. A charged cell is corrected to a lone defect by our own form of the dielectric-slab correction (after Komsa and others, Phys. Rev. X 4, 031044), with r²SCAN+rVV10's static polarisabilities and the far atoms' potentials.", "lab_check_and_known_error": "This kind missed its lab check for levels, sites and ionisation energies, and passed it for the type of doping. The levels were measured by tunnelling in Mo and W dichalcogenides on substrates, while these sheets are free, and are themselves uncertain by 0.1 to 0.35 eV. With spin–orbit shifts added, HSE06's one-electron levels missed 21 measured depths by 0.30 eV on average (14% of the gap, against a mark of 10%), mostly by being shallower, and ordered 87% of clearly different pairs rightly. Its charge transition levels missed 12 by 0.29 eV (15%), the screened hybrid's by 0.27 (14%), and both ordered only 55% rightly. HSE06 had the measured type of doping in 24 of 26 cases, and the site, shape or spin in 10 of 14, some of them measured on thicker crystals, and two hosts' ionisation energies missed by 3% on average. Before doubtful measurements were set aside those were 25 of 29, 10 of 15 and, for three hosts, 6%. No formation energy was checked against a measurement. In r²SCAN+rVV10, and mostly in Mo and W dichalcogenides, a cell about twice as large moved formation energies and levels by 0.02 eV on average (under 1% of the mean energy or gap), though a shallow carrier's can move by 0.2. In that functional VASP repeated 49 formation energies to 0.02 eV on average (0.7% of their mean size), and 99 levels to under 0.01 eV (0.3% of the gap). In 59 cases from across this kind, a search with three times the starts found an HSE06 state that was over 0.1 eV lower (4% of a typical gap) at 10 of 195 charges, by up to 0.85 eV, though at none in a Mo or W dichalcogenide.", "definitions": "A defect counts as named while its guests stay near their sites and no other atom leaves its own by most of a bond. Other defects of the same atoms, such as swaps, weren't searched in full. Charge transition levels are thermodynamic, between the lowest shapes and spins found at each charge, and include the weakly screened energy of charging a sheet in vacuum. Of the band gaps, only the screened hybrid's and G₀W₀'s have that energy too, so a level just beyond another method's edge (a negative depth) can be inside a free sheet's gap. The screened hybrid's depths can be a few tenths of an eV too large, as its gap is mostly wider than G₀W₀'s and lacks spin–orbit coupling. A substrate or a dielectric would narrow the gap, and make donors and acceptors shallower. A carrier spreads over the cell if its mean weight on the outer half of the atoms is over 60% of that on all. A charge that is only such a carrier isn't counted, and a method that doesn't hold a charge has no value for its levels. A defect that is positive at mid-gap acts as a donor, and one that is negative as an acceptor, while a neutral one may still be a deep trap. There two charges are given where a level lies within 0.1 eV, and a neutral defect's spread carrier counts as given up. The screening length is 2π times the in-plane polarisability. One-electron levels are Kohn–Sham eigenvalues above that method's valence band, aligned by the far atoms with no charge correction. They're among the ten bands on either side of the last filled one, less those that spread over the cell. Without spin or spin–orbit coupling each holds two electrons. HSE06's solid reservoirs have r²SCAN+rVV10's cells, which are scaled to its own minimum unless they hold layers, chains or molecules. In a limit that is rich in one of the host's elements, the monolayer sets the other's, and no further compound is considered. A method in which the monolayer is unstable against its elements has no such limits. Heights count from the bent sheet, and nearest atoms are in Å from the defect's middle, with z along the normal. Moments are Hirshfeld's. A small v is a vacancy.", "notes": ["At the charge +2, r²SCAN+rVV10 didn't hold a further hole at the defect.", "At the charge -2, r²SCAN+rVV10 didn't hold a further electron at the defect."], "host_values": {"vacuum": "Energies count from the mean of the two faces' vacuum levels. In HSE06 that of the S face, at positive z, lies 0.74 eV above the Se face's.", "lattice_constants_Å": {"HSE06": [3.222], "r²SCAN+rVV10": [3.234], "rev-vdW-DF2": [3.238]}, "bonds_in_HSE06_Å": {"W–S": [2.41], "W–Se": [2.52]}, "band_gap_eV": {"HSE06": 2.24, "screened hybrid": 2.76, "r²SCAN+rVV10": 1.85, "rev-vdW-DF2": 1.74, "r²SCAN+rVV10 with spin–orbit coupling": 1.58, "G₀W₀ from r²SCAN, on HSE06's structure": 2.54}, "valence_band_from_the_vacuum_eV": {"HSE06": -5.82, "screened hybrid": -6.12, "r²SCAN+rVV10": -5.67, "rev-vdW-DF2": -5.64, "r²SCAN+rVV10 with spin–orbit coupling": -5.43}, "static_screening_length_in_r²SCAN+rVV10_Å": 41.2, "formation_energy_eV_per_formula_unit": {"HSE06": -2.31, "r²SCAN+rVV10": -2.05, "rev-vdW-DF2": -1.95}}, "formation_energy_when_neutral_eV": {"from Cl₂ gas": {"HSE06": 0.76, "r²SCAN+rVV10": 0.45, "rev-vdW-DF2": 0.42}}, "energy_released_as_the_free_neutral_atom_joins_the_sheet_eV": {"HSE06": 0.54, "r²SCAN+rVV10": 0.86, "rev-vdW-DF2": 0.99}, "charge_with_the_Fermi_level_at_mid_gap": {"HSE06": "0", "screened hybrid": "0", "r²SCAN+rVV10": "0", "rev-vdW-DF2": "0"}, "charges_stable_within_the_gap": {"HSE06": [1, 0, -1], "screened hybrid": [1, 0, -1]}, "charge_transition_levels": [{"transition": "(+1/0)", "from_the_vacuum_eV": {"HSE06": -5.44, "screened hybrid": -5.51, "r²SCAN+rVV10": -5.48, "rev-vdW-DF2": -5.55, "r²SCAN+rVV10 with spin–orbit coupling": -5.48}, "above_the_valence_band_eV": {"HSE06": 0.37, "screened hybrid": 0.61, "r²SCAN+rVV10": 0.18, "rev-vdW-DF2": 0.09, "r²SCAN+rVV10 with spin–orbit coupling": -0.05}, "below_the_conduction_band_eV": {"HSE06": 1.87, "screened hybrid": 2.16, "r²SCAN+rVV10": 1.67, "rev-vdW-DF2": 1.65, "r²SCAN+rVV10 with spin–orbit coupling": 1.63}}, {"transition": "(0/-1)", "from_the_vacuum_eV": {"HSE06": -4.41, "screened hybrid": -4.47, "r²SCAN+rVV10": -4.51, "rev-vdW-DF2": -4.63, "r²SCAN+rVV10 with spin–orbit coupling": -4.5}, "above_the_valence_band_eV": {"HSE06": 1.4, "screened hybrid": 1.64, "r²SCAN+rVV10": 1.16, "rev-vdW-DF2": 1.01, "r²SCAN+rVV10 with spin–orbit coupling": 0.92}, "below_the_conduction_band_eV": {"HSE06": 0.84, "screened hybrid": 1.12, "r²SCAN+rVV10": 0.69, "rev-vdW-DF2": 0.74, "r²SCAN+rVV10 with spin–orbit coupling": 0.66}}], "agreement_of_the_methods": "HSE06, r²SCAN+rVV10 and rev-vdW-DF2 agree on the sign of the formation energy from the elements, and span 0.34 eV, or 45% of the largest. HSE06, screened hybrid, r²SCAN+rVV10 and rev-vdW-DF2 agree on its charge at mid-gap. From the vacuum, the 4 functionals' (+1/0) levels span 0.11 eV, or 5% of HSE06's gap. From the vacuum, the 4 functionals' (0/-1) levels span 0.22 eV, or 10% of HSE06's gap.", "states": [{"charge": 1, "method": "HSE06", "net_spin_μB": 0, "structure": "One Cl lies 1.90 Å beyond the sheet's outer plane of atoms, in line with a site of S along the normal, with 1 S at 2.02 Å.", "Bader_charges_e": ["Cl -0.15"], "one_electron_levels_in_the_gap_eV": {"HSE06": ["1.52: empty, 33% on S, 30% on W, 24% on Cl, 13% on Se"], "r²SCAN+rVV10 with spin–orbit coupling": ["0.77 (×2): empty"]}, "charge_correction_eV": 0.8, "nearest_atoms": ["Cl 0.00 0.00 3.52", "S 0.00 0.00 1.50", "S 1.63 -2.81 1.63", "S 3.25 0.00 1.63", "S 1.62 2.82 1.63", "S -1.62 2.82 1.63", "S -1.63 -2.82 1.63", "S -3.25 -0.01 1.63"]}, {"charge": 0, "method": "HSE06", "net_spin_μB": 1, "structure": "One Cl lies 2.44 Å beyond the sheet's outer plane of atoms, in line with a site of S along the normal, with 1 S at 2.48 Å.", "largest_moments_μB": ["Cl 0.55", "S 0.20"], "Bader_charges_e": ["Cl -0.32"], "one_electron_levels_in_the_gap_eV": {"HSE06": ["0.05: up, filled, 45% on W, 33% on S, 13% on Cl, 8% on Se", "1.39: down, empty, 45% on Cl, 25% on S, 23% on W, 7% on Se"], "r²SCAN+rVV10 with spin–orbit coupling": ["0.00: filled", "0.76: empty"]}, "nearest_atoms": ["Cl 0.00 0.00 4.05", "S 0.02 -0.02 1.58", "S -1.60 2.78 1.61", "S -3.21 -0.02 1.61", "S 1.63 2.78 1.61", "S -1.60 -2.81 1.61", "S 3.24 -0.02 1.61", "S 1.63 -2.81 1.61"]}, {"charge": -1, "method": "HSE06", "net_spin_μB": 0, "structure": "One Cl lies 2.46 Å beyond the sheet's outer plane of atoms, in a hollow, with 3 S at 3.06 Å. No covalent bond's length joins the Cl to the sheet.", "Bader_charges_e": ["Cl -0.73"], "one_electron_levels_in_the_gap_eV": {"HSE06": ["0.65 (×2): filled, 88% on Cl, 7% on S", "0.77: filled, 68% on Cl, 14% on S, 14% on W"], "r²SCAN+rVV10 with spin–orbit coupling": ["0.46 (×2): filled", "0.57 (×4): filled"]}, "charge_correction_eV": 1.03, "nearest_atoms": ["Cl 0.00 0.00 4.07", "S 1.60 0.93 1.63", "S 0.00 -1.85 1.63", "S -1.60 0.93 1.63", "W 1.60 -0.92 0.09", "W -1.60 -0.92 0.09", "W 0.00 1.85 0.09", "S 3.21 -1.86 1.61", "S -3.22 -1.86 1.61", "S 0.00 3.71 1.61"], "next_states_found": [{"higher_by_eV": {"HSE06": 0.12}, "net_spin_μB": 0, "structure": "One Cl lies 2.59 Å beyond the sheet's outer plane of atoms, in line with a site of W along the normal, with 3 S at 3.17 Å and 1 W at 4.12 Å. No covalent bond's length joins the Cl to the sheet."}]}], "run_times": ["r²SCAN+rVV10 single point in our DFT code (48 atoms): 16 s on 4 vCPUs (AMD EPYC).", "r²SCAN+rVV10 rough relaxations of the search, up to eight in turn, in our DFT code, 17 runs (49 atoms): 228 to 7,335 s each on 4 vCPUs (AMD EPYC, Intel Xeon).", "relaxations with a learned potential, and not DFT (49 atoms): 5 s on one shared H100.", "relaxations with the learned potential PET-MAD, and not DFT (49 atoms): 89 s on 16 vCPUs (Intel Xeon).", "r²SCAN+rVV10 single point in our DFT code, 5 runs (108 to 109 atoms): 32 to 171 s each on 16 vCPUs (AMD EPYC, Intel Xeon).", "r²SCAN+rVV10 relaxation in our DFT code, 8 runs (109 atoms): 43 to 7,483 s each on 16 vCPUs (AMD EPYC, Intel Xeon).", "HSE06 single point in our DFT code (108 atoms): 14 s on one H200.", "HSE06 relaxation in our DFT code, 8 runs (109 atoms): 12 to 47 s each on one H100.", "HSE06 search for a lower electronic state in our DFT code, 3 runs (109 atoms): 44 to 57 s each on one H100.", "r²SCAN+rVV10 search for a lower electronic state in our DFT code, 3 runs (109 atoms): 181 to 451 s each on 16 vCPUs (AMD EPYC, Intel Xeon, Intel Xeon 6975P-C).", "screened hybrid single point in our DFT code (108 atoms): 34 s on one H200.", "screened hybrid single point with a search for a lower electronic state in our DFT code, 3 runs (109 atoms): 39 to 88 s each on one H100.", "rev-vdW-DF2 single point in our DFT code (108 atoms): 26 s on 16 vCPUs (AMD EPYC).", "rev-vdW-DF2 relaxation with a search for a lower electronic state in our DFT code, 3 runs (109 atoms): 108 to 177 s each on 16 vCPUs (AMD EPYC, Intel Xeon).", "r²SCAN+rVV10 spin–orbit single point in our DFT code (108 atoms): 15 s on one H200.", "r²SCAN+rVV10 spin–orbit single point with a search for a lower electronic state in our DFT code, 3 runs (109 atoms): 21 to 34 s each on one H100."]}